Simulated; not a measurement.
{"title": "A matched pair for the selective deposition of Ru: Ru(tmm)(CO)₃, with aniline as the inhibitor, on Ru(0001) and on hydroxylated Si₃N₄", "precursor": "Ru(tmm)(CO)₃ [tricarbonyl(trimethylenemethane)ruthenium]", "inhibitor": "aniline", "co-reactant": "H₂ [hydrogen]", "series": ["Selective deposition: Ru(tmm)(CO)₃ [tricarbonyl(trimethylenemethane)ruthenium], after each inhibitor, on two surfaces. The first is bare Ru(0001), and the second is β-Si₃N₄(0001) with 6.0 OH and 6.0 NH per nm²", "Selective deposition: Ru(tmm)(CO)₃ [tricarbonyl(trimethylenemethane)ruthenium], after aniline, on two surfaces. The first is bare Ru(0001), and the second is each member in turn"], "method": "Plane-wave PAW DFT, on periodic slabs. Learned potentials quenched any glass and proposed the poses and paths, and r²SCAN+rVV10 refined the lowest, so it gives the structures, bond lengths and charges. The other functionals' energies are single points on those structures, with hybrids only where the slab has a gap. A lower pose or path may exist, and only a few sorts of first reaction were searched. On a layer those were up to three sorts at what is left of the surface, and one attack on the inhibitor.", "known_errors": "Such calculations failed our test of whether they predict a measured selectivity. A kinetic rule, which we fixed beforehand, turned their energies into a call of growth on one surface, on the other, or with no selectivity. It was right for 22 of 50 published cases (44%), where always saying “no selectivity” is right for 25. Of the 25 selective cases it got 6 and had 3 backwards, and it called 9 of the other 25 selective. Where all the functionals agreed it was right for 19 of 38. On 24 further cases it got 11, as does that same guess. This tests the slabs, the energies and that rule together, and says nothing of any one energy's accuracy. The simpler comparisons of rates that are given here weren't tested themselves, and neither they nor the methods' agreement should be read as a forecast of whether or where a film grows. Each surface is one small, ideal patch, which is taken to stay as it is. A rate is that of the most reactive site that was found, however scarce, so a face with few such sites can seem as reactive as one with many. Steps, grain boundaries, dirt, later reactions, the precursor's decomposition in the gas and the growth of nuclei are left out, so a ratio of first steps' rates isn't a film's selectivity. This method's transition states missed our check against measurements: r²SCAN+rVV10 put 18 of 19, mostly of small molecules on silicon and metals, lower against the gas than experiments do, and was off by 0.38 eV on average (76% of their mean size, or 3.7 decades in a rate at 250 °C), and rev-vdW-DF2 by 0.30 eV (59%). A second check judged r²SCAN+rVV10's mean errors by pass marks that we fixed beforehand. Its measurements are mostly of small molecules, and its desorptions mostly of weakly bound ones, near 200 K. The 55 free-energy barriers to desorption from metals were 22% off, mostly too high, which passes, but is no better than guessing one value for all (rev-vdW-DF2 was 30% off, mostly too low, and misses). Without Au and Ag r²SCAN+rVV10's error is 32%, which would miss. The 31 on bare oxides and graphite were 18% off, which passes (rev-vdW-DF2 was 29% off, and misses). The 20 prefactors of desorption were 1.5 decades off, mostly too high, which only just passes, but is no better than guessing one value for all. The 16 free-energy barriers to a first reaction on metals were 26% off, mostly too low, which misses (rev-vdW-DF2 was 26% off, mostly too low, and misses). The 14 free-energy barriers to a layer's decomposition on metals were 51% off, mostly too high, which misses, and is no better than guessing one value for all (rev-vdW-DF2 was 50% off, and misses). The worst was four times too high, in a perfect layer that left its fragments no free site, and 3 more layers gave no value. The 10 chances that a precursor reacts at a collision were 4.2 decades off, too high in 8, which misses, and is no better than guessing one value for all (rev-vdW-DF2 was 4.0 decades off, too high in 8, and misses). About half of those references are our estimates from the dose that saturates a face, whereas the calculation is for its best site. The 12 chances that H₂ or CH₄ reacts at a collision with a metal were 1.6 decades off, too high in 12, which passes (rev-vdW-DF2 was 1.0 decades off, too high in 10, and passes). The 43 full layers' densities were 27% off, which misses. On metals the outcome was right for 42 of 43 molecules that react on heating, and 18 of 27 that leave whole, which misses. Another 5 of its slowest cases hadn't ended. No rate was checked for a precursor of Mo, Ru or Hf, on a native oxide, or for any precursor on a layer. The hydroxylated Si₃N₄ slab isn't in its lowest form. The values here count from the slab as it was prepared, unless they say otherwise.", "definitions": "Energies are electronic ones, in eV, with no zero-point term. A binding energy, a top and a reaction energy count from the surface and the molecule apart, and are negative where they lie lower. A reaction's top is its highest saddle, or what stands in for one, and its products may lie higher still. Its barrier is that top above the whole molecule's bound state, as it's given. No barrier was searched between that state and the gas or a path's start, so the desorption barrier is taken as the binding's size. A reaction's values are those of the site where its path was followed, and its product may lie lower at another. A table of the fastest reaction's rates takes each method's own fastest at each temperature. But on a layer each reaction's way in from the gas was followed too, and gives the top where it's the harder step. A layer's loss counts from the intact layer, with any co-reactant apart. It's that of one of the better-held molecules, so a weaker one may go sooner, and the last ones later. A method that has no value for it is given r²SCAN+rVV10's in the fates. Those and the uptakes are a freshly dosed layer's, before any co-reactant. A star marks what is bound to the surface, and ·H a molecule or ligand that has taken up a hydrogen.", "rates": {"about": "Rates are by transition-state theory, from each named method's energies on r²SCAN+rVV10's structures, with a value for each temperature. The spread is the range of the methods' logarithms. rev-vdW-DF2 and optB88-vdW are close kin, so their agreement shows little. Gases are ideal, with their translation, rigid rotation, symmetry number and spin. Calculated vibrations are r²SCAN+rVV10's harmonic ones, of the whole molecule and of the surface's light atoms that it engages. A small imaginary one counts as real, and any under 50 cm⁻¹ is raised to that. Estimated vibrations come from a rule of ours, which turns a gas's rigid motions into soft vibrations and is fitted to calculated ones, so their prefactors are only typical ones. On 919 calculated states, most of them outside that fit, it misses the free energy's thermal part by 12% on average (about 13-fold in a rate at 280 °C), and by far more with bulky ligands, so it's shifted to match a like calculated state where there is one. For a bulky precursor that is bonded or reacting on an insulator's layer, that shift instead comes from fits of ours to how tightly its structure is held, made on about 4,000 calculated states. With each face left out in turn, they miss those states' thermal part by 5% on average (about threefold in a rate at 250 °C). They're less sure in the most crowded states, and at a top that is no saddle. On a conductor's layer the same fits are used, and are less sure, since they were made on insulators. They're corrected there by half of their mean miss on the clean face, for that precursor or else for others. Every site is taken to cover 0.2 nm², to match the calculated one, to ignore its neighbours and to trap each molecule that strikes it while it's empty. Desorption follows from that by detailed balance. “At once” marks a constant over kT/h, about 10¹³ s⁻¹, where this theory fails and no spread is given. A reaction's rate is how fast an unreacted site is converted for good, if that were its only reaction. A product can fall back until its by-product leaves, or until a further step uses it up, which is assumed to take a second. Only the time that a site spends unreacted is counted, so a rate can exceed that step's. A layer's group that leaves as a molecule counts as lost only once it's in the gas. An H atom that splits off an arriving molecule on a metal is assumed not to return. The rate includes the wait for a molecule, so it can't exceed the collisions, and methods that all reach that limit may still differ on the barrier. Tunnelling, other conformers and a weakly bound molecule's free gliding are left out, so the spread isn't the whole error. These are single steps on an ideal face, and not rates of growth.", "celsius": [150, 250, 350], "pressures_Pa": {"precursor": 10, "inhibitor": 100, "co-reactant": 100}}, "surfaces": {"Ru(0001)": {"is": "bare Ru(0001)", "work_function_eV": {"r²SCAN+rVV10": 5.15}}, "hydroxylated Si₃N₄": {"is": "β-Si₃N₄(0001) with 6.0 OH and 6.0 NH per nm²", "note": "The crystal's own narrow channels run straight through the slab, to its held back. Its lowest empty level lies at its back.", "slab's_band_edges_from_the_vacuum_eV": {"r²SCAN+rVV10": {"highest_filled": -6.61, "lowest_empty": -1.92}, "HSE06-D3(BJ)": {"highest_filled": -7.25, "lowest_empty": -2.17}}}}, "precursor_on_the_clean_surfaces": {"Ru(0001)": {"cell": "1.01 nm², 64 atoms before the gas, 3×3 k-points and 540 eV", "doubts": ["Some of these results are doubtful; see the notes after them."], "whole_molecule": {"held_by": "10 bonds between its C and the face's Ru, 3 bonds between its Ru and the face's Ru and 1 bond between its O and the face's Ru", "shortest_distances_Å": {"its C to the face's Ru": 2.0, "its Ru to the face's Ru": 2.66, "its O to the face's Ru": 2.19}, "its_most_stretched_bond": "Ru–C, by 61%", "bader_charge_of_the_bound_molecule_e": -1.39, "binding_energy_eV": {"r²SCAN+rVV10": -4.17, "rev-vdW-DF2": -3.54, "optB88-vdW": -3.2, "spread": "0.97 eV (23%)"}, "vibrations": "calculated", "desorption": {"log10_prefactor_per_second_at_250_C": 18.9, "log10_rate_constant_per_second": {"r²SCAN+rVV10": [-32.3, -22.5, -15.8], "rev-vdW-DF2": [-24.7, -16.3, -10.7], "optB88-vdW": [-20.7, -13.1, -8.0], "spread": [11.6, 9.4, 7.8]}}}, "fastest_reaction_by_r²SCAN+rVV10_at_250_C": {"equation": "Ru(tmm)(CO)₃ → C₇H₅O₃Ru* + H*, by C–H scission", "doubts": ["Its top is the highest structure on the lowest way through all that DFT's search calculated, and may be no true saddle.", "Some of these results are doubtful; see the notes after them."], "sort": "scission of one of its C–H bonds", "lengths_at_its_top_Å": {"C–H, parting": 1.57}, "bader_charge_of_the_gas's_atoms_at_its_end_e": -1.74, "barrier_eV": {"r²SCAN+rVV10": 0.26, "rev-vdW-DF2": 0.26, "optB88-vdW": 0.31, "spread": "0.05 eV (19%)"}, "top_eV": {"r²SCAN+rVV10": -3.91, "rev-vdW-DF2": -3.27, "optB88-vdW": -2.89, "spread": "1.02 eV (26%)"}, "reaction_energy_eV": {"r²SCAN+rVV10": -4.55, "rev-vdW-DF2": -3.88, "optB88-vdW": -3.49, "spread": "1.06 eV (23%)"}, "vibrations": "calculated", "log10_prefactor_per_second_at_250_C": 13.1, "notes_on_the_results": {"doubts": ["An approximate top stands in for its transition state, so its rate is rough."]}}, "log10_rate_of_the_fastest_reaction_per_site_per_second": {"r²SCAN+rVV10": [4.2, 4.2, 4.1], "rev-vdW-DF2": [4.2, 4.2, 4.1], "optB88-vdW": [4.2, 4.2, 4.1], "spread": [0.0, 0.0, 0.0]}, "other_reactions": [{"equation": "Ru(tmm)(CO)₃ → Ru(tmm)(CO)₂* + CO*", "doubts": ["Some of these results are doubtful; see the notes after them."], "r²SCAN+rVV10": {"top_eV": -3.94, "reaction_energy_eV": -4.26}, "notes_on_the_results": {"doubts": ["At 250 °C its product mostly falls back.", "Its top has no imaginary vibration among the atoms that were moved, so it's very flat, or needs more of the face to move.", "Its reaction energy is that of a lower form of the product, to which no way was calculated."]}}], "notes_on_the_results": {"doubts": ["The bound molecule has a bond far longer than in the gas (Ru–C, by 61%), so it's only loosely called whole. Its binding, and the barriers that count from it, are those of a molecule that has already opened or partly come apart."]}}, "hydroxylated Si₃N₄": {"cell": "1.50 nm², 150 atoms before the gas, 1×1 k-points and 540 eV", "whole_molecule": {"held_by": "no bond or hydrogen bond, going by distances", "shortest_distances_Å": {"its O to the face's H": 2.45}, "bader_charge_of_the_bound_molecule_e": -0.01, "binding_energy_eV": {"r²SCAN+rVV10": -0.66, "rev-vdW-DF2": -0.5, "optB88-vdW": -0.7, "HSE06-D3(BJ)": -0.64, "ωB97M-V": -0.71, "spread": "0.21 eV (32%)"}, "vibrations": "calculated", "desorption": {"log10_prefactor_per_second_at_250_C": 17.3, "log10_rate_constant_per_second": {"r²SCAN+rVV10": [10.7, 12.0, 12.8], "rev-vdW-DF2": [12.6, "at once", "at once"], "optB88-vdW": [10.2, 11.6, 12.5], "HSE06-D3(BJ)": [11.0, 12.2, 13.0], "ωB97M-V": [10.2, 11.6, 12.5], "spread": [2.4, null, null]}}}, "fastest_reaction_by_r²SCAN+rVV10_at_250_C": {"equation": "O–H* + Ru(tmm)(CO)₃ → O–Ru(CO)₃(tmm·H)*", "doubts": ["Some of these results are doubtful; see the notes after them."], "sort": "addition of the face's O–H to its tmm ligand and its Ru", "lengths_at_its_top_Å": {"O–H, parting": 1.52, "H–C, forming": 1.27, "Ru–O, forming": 3.11}, "bader_charge_of_the_gas's_atoms_at_its_end_e": 0.7, "barrier_eV": {"r²SCAN+rVV10": 1.5, "rev-vdW-DF2": 1.36, "optB88-vdW": 1.38, "HSE06-D3(BJ)": 1.45, "ωB97M-V": 1.54, "spread": "0.18 eV (12%)"}, "top_eV": {"r²SCAN+rVV10": 0.84, "rev-vdW-DF2": 0.86, "optB88-vdW": 0.68, "HSE06-D3(BJ)": 0.82, "ωB97M-V": 0.83, "spread": "0.18 eV (21%)"}, "reaction_energy_eV": {"r²SCAN+rVV10": -0.9, "rev-vdW-DF2": -0.72, "optB88-vdW": -1.0, "HSE06-D3(BJ)": -0.86, "ωB97M-V": -0.98, "spread": "0.28 eV (31%)"}, "vibrations": "calculated", "log10_prefactor_per_second_at_250_C": 12.6, "notes_on_the_results": {"doubts": ["A path with a saddle 0.35 eV lower was passed over, for its poorer product or its other stages.", "Its reaction energy is that of a lower form of the product, to which no way was calculated."]}}, "log10_rate_of_the_fastest_reaction_per_site_per_second": {"r²SCAN+rVV10": [-10.5, -8.6, -7.7], "rev-vdW-DF2": [-10.7, -8.8, -9.0], "optB88-vdW": [-8.6, -7.1, -6.7], "HSE06-D3(BJ)": [-10.2, -8.4, -7.9], "ωB97M-V": [-10.3, -8.5, -7.4], "spread": [2.1, 1.7, 2.3]}, "other_reactions": [{"equation": "Ru(tmm)(CO)₃ → Ru(tmm)(CO)₂* + CO", "r²SCAN+rVV10": {"top_eV": 1.13, "reaction_energy_with_the_by_product_in_the_gas_eV": 0.86}}]}}, "inhibitor_on_the_clean_surfaces": {"Ru(0001)": {"cell": "1.01 nm², 64 atoms before the gas, 3×3 k-points and 510 eV", "whole_molecule": {"held_by": "3 bonds between its C and the face's Ru and 1 bond between its N and the face's Ru", "shortest_distances_Å": {"its C to the face's Ru": 2.15, "its N to the face's Ru": 2.21}, "its_most_stretched_bond": "C–C, by 4%", "bader_charge_of_the_bound_molecule_e": -0.29, "binding_energy_eV": {"r²SCAN+rVV10": -3.48, "rev-vdW-DF2": -3.03, "optB88-vdW": -2.75, "spread": "0.73 eV (21%)"}, "vibrations": "calculated", "desorption": {"log10_prefactor_per_second_at_250_C": 19.0, "log10_rate_constant_per_second": {"r²SCAN+rVV10": [-22.2, -14.3, -8.9], "rev-vdW-DF2": [-16.8, -10.0, -5.3], "optB88-vdW": [-13.5, -7.2, -3.0], "spread": [8.7, 7.1, 5.9]}}}, "fastest_reaction_by_r²SCAN+rVV10_at_250_C": {"equation": "aniline → NHPh* + H*, by N–H scission", "doubts": ["Some of these results are doubtful; see the notes after them."], "sort": "scission of its N–H bond", "lengths_at_its_top_Å": {"N–H, parting": 1.45}, "bader_charge_of_the_gas's_atoms_at_its_end_e": -1.01, "barrier_eV": {"r²SCAN+rVV10": 0.95, "rev-vdW-DF2": 0.91, "optB88-vdW": 0.94, "spread": "0.04 eV (4%)"}, "top_eV": {"r²SCAN+rVV10": -2.53, "rev-vdW-DF2": -2.12, "optB88-vdW": -1.8, "spread": "0.73 eV (29%)"}, "reaction_energy_eV": {"r²SCAN+rVV10": -3.47, "rev-vdW-DF2": -3.03, "optB88-vdW": -2.73, "spread": "0.74 eV (21%)"}, "vibrations": "calculated and estimated", "log10_prefactor_per_second_at_250_C": 13.3, "notes_on_the_results": {"doubts": ["By r²SCAN+rVV10 at 250 °C its H could return within a second, so its rate holds only if that H is carried off.", "Its reaction energy is that of a lower form of the product, to which no way was calculated."]}}, "log10_rate_of_the_fastest_reaction_per_site_per_second": {"r²SCAN+rVV10": [4.1, 5.3, 5.3], "rev-vdW-DF2": [4.6, 5.3, 5.3], "optB88-vdW": [4.2, 5.3, 5.3], "spread": [0.5, 0.0, 0.0]}, "other_reactions": [{"equation": "aniline → C₆H₆N* + H*, by C–H scission", "r²SCAN+rVV10": {"top_eV": -2.55, "reaction_energy_eV": -3.14}}]}, "hydroxylated Si₃N₄": {"cell": "1.50 nm², 150 atoms before the gas, 1×1 k-points and 540 eV", "whole_molecule": {"held_by": "1 hydrogen bond between its H and the face's O", "shortest_distances_Å": {"its H to the face's O": 2.05}, "bader_charge_of_the_bound_molecule_e": 0.04, "binding_energy_eV": {"r²SCAN+rVV10": -0.78, "rev-vdW-DF2": -0.7, "optB88-vdW": -0.86, "HSE06-D3(BJ)": -0.83, "ωB97M-V": -0.8, "spread": "0.16 eV (21%)"}, "vibrations": "calculated", "desorption": {"log10_prefactor_per_second_at_250_C": 17.1, "log10_rate_constant_per_second": {"r²SCAN+rVV10": [9.1, 10.7, 11.7], "rev-vdW-DF2": [10.1, 11.5, 12.4], "optB88-vdW": [8.2, 9.9, 11.1], "HSE06-D3(BJ)": [8.5, 10.2, 11.3], "ωB97M-V": [8.9, 10.5, 11.5], "spread": [1.9, 1.6, 1.3]}}}, "fastest_reaction_by_r²SCAN+rVV10_at_250_C": {"equation": "OH* + aniline → NHPh* + H₂O", "sort": "condensation of its N–H with the face's O–H group", "lengths_at_its_top_Å": {"N–H, parting": 1.06, "Si–O, parting": 2.49, "H–O, forming": 1.53, "Si–N, forming": 2.0}, "barrier_eV": {"r²SCAN+rVV10": 2.6, "rev-vdW-DF2": 2.48, "optB88-vdW": 2.51, "HSE06-D3(BJ)": 2.64, "ωB97M-V": 2.62, "spread": "0.16 eV (6%)"}, "top_eV": {"r²SCAN+rVV10": 1.82, "rev-vdW-DF2": 1.78, "optB88-vdW": 1.65, "HSE06-D3(BJ)": 1.81, "ωB97M-V": 1.82, "spread": "0.17 eV (9%)"}, "reaction_energy_with_the_by_product_in_the_gas_eV": {"r²SCAN+rVV10": 0.86, "rev-vdW-DF2": 0.87, "optB88-vdW": 0.75, "HSE06-D3(BJ)": 0.7, "ωB97M-V": 0.66, "spread": "0.21 eV (24%)"}, "the_same_with_the_product_settled_to_a_lower_form_which_the_rates_do_not_use_eV": {"r²SCAN+rVV10": 0.45, "rev-vdW-DF2": 0.44, "optB88-vdW": 0.33, "HSE06-D3(BJ)": 0.28, "ωB97M-V": 0.3, "spread": "0.17 eV (38%)"}, "desorption_barrier_of_the_by_product_eV": {"r²SCAN+rVV10": 0.53, "rev-vdW-DF2": 0.45, "optB88-vdW": 0.51, "HSE06-D3(BJ)": 0.46, "ωB97M-V": 0.47, "spread": "0.08 eV (15%)"}, "vibrations": "calculated", "log10_prefactor_per_second_at_250_C": 11.7}, "log10_rate_of_the_fastest_reaction_per_site_per_second": {"r²SCAN+rVV10": [-22.4, -18.2, -15.3], "rev-vdW-DF2": [-21.9, -17.7, -14.9], "optB88-vdW": [-20.4, -16.6, -13.9], "HSE06-D3(BJ)": [-22.2, -18.0, -15.2], "ωB97M-V": [-22.4, -18.2, -15.3], "spread": [2.0, 1.6, 1.4]}, "other_reactions": [{"equation": "aniline → NHPh* + H*, by N–H scission, opening one of the face's Si–N bonds", "r²SCAN+rVV10": {"top_eV": 2.03, "reaction_energy_eV": 1.03}, "notes_on_the_results": {"doubts": ["At 250 °C its product mostly falls back."]}}]}}, "inhibitor_layers": {"Ru(0001)": {"form": "a layer of C₆H₆N from aniline, held by N–Ru and C–Ru bonds (aniline → C₆H₆N* + ½ H₂)", "molecules_in_the_cell": 3, "molecules_per_nm2": 1.9, "height_Å": 2.6, "bonds_to_the_face": {"N–Ru": {"for_each_molecule": 1.0, "mean_Å": 2.14}, "C–Ru": {"for_each_molecule": 4.7, "mean_Å": 2.28}}, "share_of_the_face_hidden_from_above": 0.74, "widest_opening_from_above_Å": 3.6, "widest_opening_with_one_missing_Å": 6.8, "energy_of_adding_the_first_eV": {"r²SCAN+rVV10": -2.85, "rev-vdW-DF2": -2.47, "optB88-vdW": -2.26, "spread": "0.59 eV (21%)"}, "loss_by_H₂": {"equation": "C₆H₆N* + H₂ → aniline + H*", "doubts": ["Some of these results are doubtful; see the notes after them."], "top_eV": {"rev-vdW-DF2": -0.07, "optB88-vdW": 0.04}, "note": "In r²SCAN+rVV10 its top is crossed far faster than this, and the rate is set by the escape of what leaves.", "reaction_energy_with_the_by_product_adsorbed_eV": {"rev-vdW-DF2": -0.86, "optB88-vdW": -0.77}, "reaction_energy_with_the_by_product_in_the_gas_eV": {"r²SCAN+rVV10": 1.84, "rev-vdW-DF2": 1.58, "optB88-vdW": 1.45, "spread": "0.39 eV (21%)"}, "vibrations": "calculated", "log10_rate_per_molecule_per_second": {"r²SCAN+rVV10": [-14.5, -9.3, -6.3], "rev-vdW-DF2": [-10.7, -6.8, -4.2], "optB88-vdW": [-9.2, -5.6, -3.2], "spread": [5.3, 3.7, 3.1]}, "notes_on_the_results": {"doubts": ["The layer is crowded, in that its weakest molecule gains 0.5 eV less than a lone one in r²SCAN+rVV10. Any one molecule's loss can relieve that, so a fast loss may only thin the layer."]}}}, "hydroxylated Si₃N₄": {"no_layer": "No layer was built, since by r²SCAN+rVV10 the whole molecule leaves within a second even at 100 °C, and no reaction that was found would leave a lasting product within an hour at 1 kPa and up to 400 °C."}}, "precursor_on_a_full_layer": {"Ru(0001)": {"cell": "1.57 nm², with 139 atoms in the slab and its layer, 2×2 k-points and a cutoff of 540 eV", "not_searched": ["No further reaction was searched, since in the learned potential the precursor reacts freely with the face itself."], "whole_molecule": {"held_by": "bonding of its C to the face's Ru, bonding of its Ru to the face's Ru, bonding of its O to the face's Ru and hydrogen bonding of its O to an inhibitor's H", "shortest_distances_Å": {"its C to the face's Ru": 1.94}, "height_of_its_Ru_above_the_undisturbed_layer's_highest_heavy_atom_Å": 0.1, "bader_charge_of_the_bound_molecule_e": -1.5, "binding_energy_eV": {"r²SCAN+rVV10": -3.82, "rev-vdW-DF2": -3.33, "optB88-vdW": -3.19, "spread": "0.63 eV (16%)"}, "vibrations": "estimated", "desorption": {"log10_prefactor_per_second_at_250_C": 20.4, "log10_rate_constant_per_second": {"r²SCAN+rVV10": [-24.7, -16.1, -10.2], "rev-vdW-DF2": [-18.9, -11.3, -6.3], "optB88-vdW": [-17.1, -9.9, -5.1], "spread": [7.6, 6.2, 5.1]}}}, "fastest_reaction_by_r²SCAN+rVV10_at_250_C": {"equation": "Ru(tmm)(CO)₃ → Ru(tmm)(CO)₂* + CO*", "doubts": ["Some of these results are doubtful; see the notes after them."], "sort": "scission of its Ru–CO bond", "lengths_at_its_top_Å": {"Ru–C, parting": 2.75}, "barrier_eV": {"r²SCAN+rVV10": 0.11, "rev-vdW-DF2": 0.12, "optB88-vdW": 0.13, "spread": "0.02 eV (18%)"}, "top_eV": {"r²SCAN+rVV10": -3.72, "rev-vdW-DF2": -3.21, "optB88-vdW": -3.06, "spread": "0.66 eV (18%)"}, "reaction_energy_eV": {"r²SCAN+rVV10": -4.05, "rev-vdW-DF2": -3.57, "optB88-vdW": -3.37, "spread": "0.68 eV (17%)"}, "vibrations": "estimated", "log10_prefactor_per_second_at_250_C": 12.9, "notes_on_the_results": {"doubts": ["By r²SCAN+rVV10 at 250 °C its product mostly falls back, so its rate rests on the assumed further step, and would be higher if that is quicker."]}}, "log10_rate_of_the_fastest_reaction_per_site_per_second": {"r²SCAN+rVV10": [2.9, 2.4, 2.0], "rev-vdW-DF2": [2.9, 2.4, 2.1], "optB88-vdW": [2.3, 1.9, 1.6], "spread": [0.6, 0.5, 0.5]}}}, "precursor_on_a_layer_with_one_molecule_missing": {"Ru(0001)": {"cell": "1.57 nm², with 126 atoms in the slab and its layer, 2×2 k-points and a cutoff of 540 eV", "not_searched": ["No further reaction was searched, since in the learned potential the precursor reacts freely with the face itself."], "whole_molecule": {"held_by": "bonding of its C to the face's Ru, bonding of its Ru to the face's Ru and bonding of its O to the face's Ru", "shortest_distances_Å": {"its C to the face's Ru": 1.94}, "height_of_its_Ru_above_the_undisturbed_layer's_highest_heavy_atom_Å": 0.1, "bader_charge_of_the_bound_molecule_e": -1.24, "binding_energy_eV": {"r²SCAN+rVV10": -4.12, "rev-vdW-DF2": -3.48, "optB88-vdW": -3.31, "spread": "0.81 eV (20%)"}, "vibrations": "estimated", "desorption": {"log10_prefactor_per_second_at_250_C": 18.9, "log10_rate_constant_per_second": {"r²SCAN+rVV10": [-30.0, -20.6, -14.3], "rev-vdW-DF2": [-22.3, -14.4, -9.1], "optB88-vdW": [-20.3, -12.8, -7.7], "spread": [9.7, 7.8, 6.6]}}}, "fastest_reaction_by_r²SCAN+rVV10_at_250_C": {"equation": "Ru(tmm)(CO)₃ → Ru(tmm)(CO)₂* + CO*", "doubts": ["Some of these results are doubtful; see the notes after them."], "sort": "scission of its Ru–CO bond", "lengths_at_its_top_Å": {"Ru–C, parting": 2.36}, "barrier_eV": {"r²SCAN+rVV10": 0.18, "rev-vdW-DF2": 0.15, "optB88-vdW": 0.12, "spread": "0.06 eV (33%)"}, "top_eV": {"r²SCAN+rVV10": -3.94, "rev-vdW-DF2": -3.33, "optB88-vdW": -3.19, "spread": "0.75 eV (19%)"}, "reaction_energy_eV": {"r²SCAN+rVV10": -4.14, "rev-vdW-DF2": -3.57, "optB88-vdW": -3.38, "spread": "0.76 eV (18%)"}, "vibrations": "estimated", "log10_prefactor_per_second_at_250_C": 12.9, "notes_on_the_results": {"doubts": ["By r²SCAN+rVV10 at 250 °C its product mostly falls back, so its rate rests on the assumed further step, and would be higher if that is quicker, as when its parts move apart on the metal or one of them desorbs."]}}, "log10_rate_of_the_fastest_reaction_per_site_per_second": {"r²SCAN+rVV10": [0.5, 0.4, 0.4], "rev-vdW-DF2": [1.3, 1.1, 1.0], "optB88-vdW": [1.1, 0.9, 0.8], "spread": [0.8, 0.7, 0.6]}}}, "comparison": {"about": "These are calculated steps on ideal slabs, and no forecast of whether or where a film grows, even where the methods agree. A rule that we built on such steps called 22 of 50 published cases of selective deposition rightly (44%), where always saying “no selectivity” gets 25. What follows comes from the same states as the rates above. The precursor's uptake is how often an empty site gains it for at least a second. Where the bound molecule stays that long, every collision is assumed to count, less any that a calculated saddle before that state turns back. Otherwise it's the collisions times the chance of its likeliest reaction that leaves its central atom there. It has a range where a product can fall back or carry that atom off, or where the whole molecule, if it ignored its neighbours, would fill most sites but leaves within a second, as the further step that uses that state up takes a second or no time. Where r²SCAN+rVV10 has a by-product leave within that second, its calculated exit is the further step, and gives no range. By our own criterion the inhibitor stays where a lone molecule takes the layer's form within 100 s at 100 Pa, and then can't return to the gas within a second. A form that loses an H to a metal, or an acidic one to a bare metallic nitride's N or a metal's adsorbed O (whose hop to the metal is assumed), stays instead unless it's over 0.2 eV uphill in free energy, with that H adsorbed or gone as H₂ at 0.1 Pa, and always where we lack the H's energy. The layer is then taken to be complete, unless heat removes one of its molecules, or takes one over the top of a scission on a metal (other than a β hydrogen's), within a second, which may only thin it, and the precursor then has no rate. Nor has it where a form that wouldn't last crosses such a top, or loses one of two fragments other than H, sooner than it returns to the gas. Otherwise, where no form stays the surface is taken to be clean, though a few molecules may still break there, and where only another form does, whose layer wasn't calculated, the precursor has no rate. A layer is full by our own cut-off on what a further molecule gains, and a missing molecule's site is as it was before the inhibitor came. Further bonds, cross-links and reactions of a molecule's leftover ligands are left out, and only a few sorts of loss were searched. A form that has given off a by-product is assumed not to return, though on a hydroxylated oxide it might, by taking a neighbouring OH's proton.", "the_inhibitor's_fate": {"Ru(0001)": {"note": "These leave out its decomposition, which has no calculated rate.", "r²SCAN+rVV10": ["stays unless it decomposes", "stays unless it decomposes", "stays unless it decomposes"], "rev-vdW-DF2": ["stays unless it decomposes", "stays unless it decomposes", "stays unless it decomposes"], "optB88-vdW": ["stays unless it decomposes", "stays unless it decomposes", "stays unless it decomposes"]}, "hydroxylated Si₃N₄": {"r²SCAN+rVV10": ["reacts too slowly to stay", "reacts too slowly to stay", "reacts too slowly to stay"], "rev-vdW-DF2": ["reacts too slowly to stay", "reacts too slowly to stay", "reacts too slowly to stay"], "optB88-vdW": ["reacts too slowly to stay", "reacts too slowly to stay", "reacts too slowly to stay"], "HSE06-D3(BJ)": ["reacts too slowly to stay", "reacts too slowly to stay", "reacts too slowly to stay"], "ωB97M-V": ["reacts too slowly to stay", "reacts too slowly to stay", "reacts too slowly to stay"]}}, "log10_of_the_precursor's_uptake_on_Ru(0001)_over_that_on_hydroxylated Si₃N₄": {"without the inhibitor": {"r²SCAN+rVV10": [14.7, 12.8, 11.8], "rev-vdW-DF2": [14.9, 13.0, "11.6 to 13.1"], "optB88-vdW": [12.8, 11.3, 10.9], "spread": [2.1, 1.7, 2.2]}}, "at_250_C": {"the inhibitor": "By r²SCAN+rVV10, on Ru(0001) the inhibitor stays unless it decomposes, and on hydroxylated Si₃N₄ it reacts too slowly to stay. On Ru(0001) one more molecule would still lower the free energy, by about 0.2 eV, so a real layer may be denser, and may block better. On Ru(0001) no rate is given for the layer's loss by heat. The film's own surface is like Ru(0001), so in this model further doses of the inhibitor would fare on the film as they do there.", "without the inhibitor": "By r²SCAN+rVV10, on Ru(0001) the precursor binds by 4.2 eV and stays, and is assumed to be taken up at every collision, which is an upper limit, as any barrier on its way in is left out. On Ru(0001) its bound state already has a bond far longer than in the gas, and so is partly reacted. On hydroxylated Si₃N₄ the precursor is taken up by reacting (O–H* + Ru(tmm)(CO)₃ → O–Ru(CO)₃(tmm·H)*), at about 10^-9 s⁻¹. On hydroxylated Si₃N₄ that reaction may have an easier way than the one that is given, so the rate may be too low. Its calculated uptake is at least tenfold faster on Ru(0001) by all 3 methods."}}, "run_times": {"about": "Measured hours of all the calculations that this pair draws on, most of which other records share. A card is a GPU.", "programs": ["dft", "dft", "PET-MAD-S 1.6.0", "simple-dftd3 1.7"], "r²SCAN+rVV10": {"core_hours": 1063.03}, "rev-vdW-DF2": {"core_hours": 142.37}, "optB88-vdW": {"core_hours": 149.29}, "HSE06-D3(BJ)": {"core_hours": 1.22, "card_hours": 0.1}, "ωB97M-V": {"core_hours": 5.96, "card_hours": 0.19}, "searches, and other runs": {"core_hours": 523.77, "card_hours": 0.24}}}